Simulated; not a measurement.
{"formula": "Ca3MnN3", "space_group": "P6_3/m", "property": "magnetocrystalline anisotropy and orbital moments", "method": {"name": "r²SCAN with spin–orbit coupling, in the projected form, by second variation", "program": "dft", "known_error": "Our tests hardly cover such a crystal, and so don't give its error. r²SCAN has no unique form for spins that can tilt. On 60 random magnets with small cells, in the DFT code but with older PAW data and coarser k-meshes, the spin–orbit part in its multicollinear form, which we trust less, differed from the projected form's by a median of 21%, and had the other sign for 6. In the projected form, second variation came within 10% of self-consistent runs for 56 of the 58 of those that had both."}, "notes": ["In the calculated order, spins are opposed in all of the Mn–Mn pairs at 4.83 Å and in none at 5.00 Å. The real crystal's pattern can be another.", "The anisotropy is for 0 K, and includes the dipolar energy. We haven't tested the orbital moments against measurements.", "The remaining notes are on the crystal's structure and ground state.", "r²SCAN can choose the wrong magnetic order, or give one to a crystal that really has none."], "caution": "Some of these results are doubtful; see the notes after them.", "values": {"anisotropy_constant_MJ_per_m3": -0.26, "anisotropy_energy_meV_per_magnetic_atom": -0.18, "easy_plane_at_right_angles_to": "c", "direction_is_clear_of_the_known_error": null, "orbital_moments_μB": {"spins along c": {"Mn": -0.002}, "spins along a": {"Mn": -0.001}}}, "structure": {"cell": {"a": 7.161, "c": 5.005}, "sites": [["Ca", "6h", 0.3665, 0.0947, 0.25], ["Mn", "2c", "1/3", "2/3", 0.25], ["N", "6h", 0.1118, 0.7116, 0.25]], "relaxed_in": "r²SCAN", "starting_structure": "a calculated one from the Open Quantum Materials Database"}, "ground_state": {"method": "r²SCAN", "program": "dft", "energy_above_hull_meV_per_atom": 24, "magnetic_order": "antiferromagnetic"}, "notes_on_the_results": {"notes": ["These values may be far off, even in sign, since it is an insulator whose Mn has 3 of one spin's d orbitals, and none of the other's, over 80% full, but doesn't lie in an octahedron of anions.", "Spin–orbit coupling is added to the collinear state by second variation. In r²SCAN the spin moments within atomic spheres are Mn ±1.55 μB. Without spin–orbit coupling, and on a rough k-mesh, the gap is about 0.3 eV.", "The spins come out lying in the plane at right angles to c. Along c they cost 0.181 meV per magnetic atom more, so K = −0.261 MJ/m³, to within about 0.001 from the k-points and their smearing. In our tests on insulators semilocal functionals have missed by as much as this K, so which direction is easiest is in some doubt.", "In meV per magnetic atom, the energy along a less that along c is made of −0.182 from spin–orbit coupling in second variation and +0.000 from the dipolar fields between the atoms (without a sample's shape). Half the change in each element's spin–orbit energy is Ca +0.001, Mn −0.178, N +0.000. That splits what two elements cause together equally between them, and would add up to the first part if second order were exact.", "Orbital moments are means over a site's atoms, projected on orthogonalised (Löwdin) atomic orbitals, in second variation, and positive where parallel to the atom's spin.", "The dipolar part is summed over the spin density of the run without spin–orbit coupling. It leaves out each atom's field on itself, taking an atom to be all the points that lie nearest to it. With touching spheres as the atoms, it would be +0.008 meV per magnetic atom, in place of +0.000.", "In its projected form, r²SCAN sees the spin density only along the direction that is being tested, so a tilt of the spins away from that direction has no exchange field.", "The finest k-mesh has 768 points, with a smearing of 0.05 eV. The directions are compared by their free energies at that smearing. The PAW data and the cutoff, of 561 eV, are the defaults of the DFT code.", "The remaining notes are on the crystal's structure and ground state.", "The crystal lies 24 meV per atom above another structure of this formula, one from the Materials Project in space group Cmcm.", "Calculated moments can open a gap as narrow as this crystal's in one that is really a metal, as r²SCAN's do in TaSe₂, though a real gap may also be wider."]}, "run_times": {"this_property": ["r²SCAN single point (14 atoms, 96 k-points, spin-polarised): 48 s on 4 vCPUs (Intel Xeon).", "NumPy and SciPy, dipolar sum over the spin density: 19 s on 4 vCPUs (Intel Xeon).", "r²SCAN single point with force-theorem magnetic anisotropy, continued from the converged state (14 atoms, 96 k-points, 768-point k-mesh for the non-self-consistent bands, spin-polarised): 6.8 min on 4 vCPUs (Intel Xeon).", "Together these used 32 vCPU-minutes."]}}